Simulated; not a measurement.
{"material": "amorphous SiO₂/largely crystalline HfO₂ with an oxide layer of Pr, at 3.6×10¹⁴ cations/cm²", "family": "thinner and thicker dipole layers between amorphous silica and largely crystalline hafnia", "design": {"dopant": "Pr", "codopant": null, "share": 50, "cations": 4}, "added_cations_1e14_per_cm2": {"Pr": 3.63}, "method": "Learned potentials made this structure. NEP89 quenched the two films, and PET-MAD relaxed them, and then, with every mass set to 25 u, melted the middle of the stack at 5000 K, held it at 3200 K for 4.5 ps, cooled it to 1400 K in 9 ps and then to 100 K, and relaxed it. r²SCAN in our DFT code at 500 eV (PAW, Γ point, dipole correction) then relaxed it for up to 12 steps, towards 0.12 eV/Å. Atoms tagged 0 stayed where the potentials put them, and those tagged 2 moved as one body. The undoped stacks' and crystalline oxides' values were calculated beforehand in our DFT code, with the same PAW files. A threshold shift is the vacuum step of a blank, which is the same stack with a layer of HfO₂, less this stack's. The learned potential is poor for open 4f shells, so it melted La in place of Pr, and only the DFT relaxation tells the two apart. There Pr is trivalent, with its 4f electrons held in the core, so their levels are left out of the gap. The blank's layer has as many cations as this one. What HSE06 adds to the blank is taken from a blank with eight. No cell was tested for whether bonds still join the silica to the hafnia.", "check_against_measurements": "At this dose the method failed its check. With La, Al and Y, mean shifts from the blank were 0.165 V off, where predicting no shift gives 0.166, though the three came out in the measured order. From the stack with no layer, which wasn't the check's zero, they were 0.05 V off. The measured values were interpolated or scaled from other doses, and the other elements and quantities are unchecked at this one. No measured shift was compared for Pr.", "limits": "There is no silicon channel, gate metal or fixed charge, and the layer was put at the interface by hand. The potentials have no explicit long-range electrostatics. PET-MAD's energies favour large dipoles more than r²SCAN's do, so it probably exaggerates differences between layers. The slab's free faces can set its gap. The melt's height is fixed by an assumed volume for each oxide, which the added thickness mostly repeats.", "note": "This is one small glass. Its step scatters from glass to glass by 0.6 to 1.2 V, depending on the layer, so only the mean of many is a prediction. A state's shares are as our DFT code divides it among the atoms, and another division would give other shares.", "caution": "Some of these results are doubtful; see the notes after them.", "zero_of_the_shifts": "The blank only adds HfO₂ to HfO₂, which should shift nothing, yet its vacuum step lies 0.21 ± 0.05 V from that of the stack with no layer, for an unknown cause. So the zero of these shifts is unsure by about that much, and those from the blank were mostly more negative than the measured ones.", "threshold_shift_of_all_cells_V": {"mean": -0.309, "standard_error": 0.072, "cells": 127, "mean_from_the_stack_with_no_layer": -0.095}, "r2SCAN": {"vacuum_step_hafnia_less_silica_eV": -0.581, "slab_gap_eV": 4.198, "highest_filled_state_shares": {"O": 0.95, "Si": 0.0, "Hf": 0.05, "Pr": 0.0}, "lowest_empty_state_shares": {"O": 0.46, "Si": 0.0, "Hf": 0.34, "Pr": 0.21}, "threshold_shift_V": -1.09, "largest_force_left_eV_per_angstrom": 0.065, "dopants": {"Pr": {"effective_coordination_number": 6.02, "oxygen_bond_angstrom": 2.455, "share_of_its_oxygens_on_Si": 0.38, "share_of_its_oxygens_on_Hf": 0.76}}, "Si_O_Si_bridges": 42, "oxygens_on_one_Si": 12, "O_O_bonds": 0}, "structure_from_the_learned_potentials": {"cell_angstrom": [10.5, 10.5, 28.0], "elements": "O Si O O O O O O O O O O O Si Si Si O O Si Si O O O O Si Si O Si Si O Si O Si O O O O Si O Si Si O O O Si O O O O O Si O O O O O O O Si O Si O Si O O Si Si Si Si O O O Hf O O Hf Hf O O O O O O O O O O O O Hf O O O Hf O Hf O O O O O O Hf O Hf O O Hf Hf Hf O O Hf O O O Hf Hf O O O O Hf O Hf Hf O Hf O Hf O Hf O O Hf Hf O O O Hf O O O Hf O O O O O Pr Pr Pr Pr O", "tags": "0110011100010000110011011111000110010011100000101001011000011110001100111112112222211121222111121121222111221121222211221121212211222112221112121111111111", "positions_angstrom": [[9.02, 7.674, 6.114], [8.081, 7.517, 12.382], [3.402, 6.96, 10.765], [6.569, 7.898, 8.724], [5.704, 0.952, 7.766], [0.381, 10.144, 12.472], [5.269, 8.064, 12.251], [2.747, 1.773, 9.622], [7.184, 9.766, 6.176], [5.627, 4.313, 5.548], [6.888, 3.154, 7.432], [1.207, 3.022, 11.353], [9.786, 10.264, 6.074], [10.114, 6.482, 6.452], [3.222, 9.884, 6.394], [6.782, 3.162, 5.804], [7.668, 6.0, 12.565], [4.083, 7.059, 15.155], [4.653, 4.762, 6.814], [9.652, 3.538, 6.088], [5.709, 6.053, 10.469], [0.913, 7.404, 10.874], [3.261, 10.345, 7.946], [5.946, 2.282, 9.831], [4.689, 6.664, 11.656], [2.049, 6.679, 9.952], [1.819, 9.938, 10.253], [2.589, 3.255, 15.55], [9.175, 4.836, 8.71], [6.327, 1.685, 5.314], [5.993, 0.391, 6.242], [7.177, 10.387, 9.95], [1.863, 10.241, 11.869], [0.166, 2.249, 5.947], [3.303, 5.57, 6.389], [0.282, 5.311, 12.304], [5.41, 5.811, 7.779], [2.508, 6.942, 6.806], [2.987, 9.24, 12.497], [4.568, 9.555, 12.497], [7.673, 8.924, 9.446], [2.224, 7.022, 8.399], [3.272, 8.268, 6.314], [9.987, 6.098, 8.044], [8.67, 9.215, 6.604], [1.891, 0.118, 5.773], [8.084, 8.139, 10.837], [4.352, 3.371, 7.65], [6.842, 1.629, 12.134], [10.084, 5.055, 5.642], [0.534, 0.724, 6.476], [9.672, 4.328, 10.158], [1.067, 7.062, 6.095], [2.569, 1.154, 12.18], [4.694, 5.602, 12.853], [8.748, 9.251, 8.226], [8.274, 3.358, 5.233], [9.363, 3.619, 7.672], [5.638, 2.512, 8.239], [3.989, 3.296, 11.477], [6.268, 0.915, 10.821], [2.643, 4.874, 15.119], [0.579, 4.418, 10.971], [4.597, 10.316, 5.674], [0.81, 0.624, 8.106], [6.348, 6.304, 8.979], [2.728, 2.401, 11.155], [0.572, 6.92, 12.402], [2.168, 0.381, 8.996], [7.698, 5.417, 8.974], [7.611, 8.598, 13.582], [1.671, 5.112, 9.993], [9.477, 9.764, 13.796], [9.692, 7.686, 12.824], [7.143, 9.284, 19.1], [2.0, 0.77, 22.335], [2.074, 9.42, 18.231], [6.404, 3.84, 14.117], [3.749, 7.169, 22.766], [3.749, 9.976, 22.707], [7.248, 9.978, 22.715], [7.251, 1.919, 22.765], [3.75, 4.727, 22.712], [7.236, 3.276, 19.144], [8.963, 5.286, 17.689], [3.788, 8.475, 19.028], [8.99, 4.773, 20.759], [2.28, 3.314, 17.143], [8.999, 7.494, 20.951], [8.999, 0.772, 22.337], [5.498, 10.021, 20.753], [5.691, 1.233, 17.51], [1.612, 6.392, 17.657], [5.301, 9.984, 18.455], [0.247, 8.682, 19.02], [2.0, 6.021, 22.339], [0.054, 9.837, 15.326], [8.883, 8.391, 17.225], [8.989, 10.022, 20.753], [5.656, 9.073, 16.708], [7.248, 4.729, 22.72], [5.499, 4.773, 20.758], [5.501, 0.772, 22.339], [4.868, 4.915, 17.126], [5.675, 3.176, 17.946], [1.026, 0.657, 17.655], [3.75, 1.917, 22.765], [0.251, 3.358, 21.239], [10.426, 1.297, 15.917], [8.975, 3.269, 18.038], [1.997, 4.769, 20.757], [0.26, 3.041, 19.092], [3.752, 8.607, 21.236], [2.001, 2.242, 20.947], [5.5, 7.494, 20.954], [1.997, 10.018, 20.752], [5.742, 8.167, 15.018], [10.1, 6.866, 17.568], [0.248, 9.976, 22.705], [0.251, 7.169, 22.765], [3.391, 0.485, 18.56], [8.945, 1.099, 17.606], [0.25, 8.606, 21.235], [7.149, 3.322, 16.569], [7.25, 3.362, 21.242], [8.966, 9.829, 18.53], [7.251, 7.17, 22.767], [3.751, 3.358, 21.239], [10.41, 6.545, 15.651], [4.867, 5.045, 15.0], [0.252, 1.918, 22.764], [8.998, 6.023, 22.342], [5.502, 2.244, 20.953], [2.22, 8.634, 16.49], [1.979, 6.907, 15.467], [5.501, 6.022, 22.343], [9.0, 2.246, 20.951], [0.249, 4.727, 22.71], [1.512, 2.187, 14.993], [2.09, 2.133, 18.661], [3.812, 3.303, 19.15], [2.0, 7.492, 20.949], [4.194, 2.949, 15.275], [7.249, 8.611, 21.239], [8.749, 0.984, 14.533], [5.158, 9.952, 13.956], [9.742, 3.204, 16.173], [6.542, 6.332, 15.271], [4.968, 0.031, 11.259], [6.223, 3.962, 11.818], [6.396, 1.619, 14.911], [3.428, 5.782, 18.733], [8.439, 4.988, 15.111], [1.62, 7.231, 13.545]]}, "structure_after_r2SCAN": {"cell_angstrom": [10.5, 10.5, 28.0], "elements": "O Si O O O O O O O O O O O Si Si Si O O Si Si O O O O Si Si O Si Si O Si O Si O O O O Si O Si Si O O O Si O O O O O Si O O O O O O O Si O Si O Si O O Si Si Si Si O O O Hf O O Hf Hf O O O O O O O O O O O O Hf O O O Hf O Hf O O O O O O Hf O Hf O O Hf Hf Hf O O Hf O O O Hf Hf O O O O Hf O Hf Hf O Hf O Hf O Hf O O Hf Hf O O O Hf O O O Hf O O O O O Pr Pr Pr Pr O", "tags": "0110011100010000110011011111000110010011100000101001011000011110001100111112112222211121222111121121222111221121222211221121212211222112221112121111111111", "positions_angstrom": [[9.02, 7.674, 6.114], [8.157, 7.452, 12.286], [3.375, 6.929, 10.753], [6.569, 7.898, 8.724], [5.704, 0.952, 7.766], [0.394, 10.147, 12.344], [5.261, 8.053, 12.205], [2.74, 1.785, 9.581], [7.184, 9.766, 6.176], [5.627, 4.313, 5.548], [6.888, 3.154, 7.432], [1.192, 2.967, 11.325], [9.786, 10.264, 6.074], [10.114, 6.482, 6.452], [3.222, 9.884, 6.394], [6.782, 3.162, 5.804], [7.772, 5.926, 12.418], [4.216, 7.015, 14.975], [4.653, 4.762, 6.814], [9.652, 3.538, 6.088], [5.698, 6.049, 10.437], [0.859, 7.341, 10.772], [3.261, 10.345, 7.946], [5.964, 2.277, 9.817], [4.679, 6.652, 11.614], [2.04, 6.625, 9.924], [1.878, 9.907, 10.229], [2.739, 3.222, 15.324], [9.175, 4.836, 8.71], [6.327, 1.685, 5.314], [5.993, 0.391, 6.242], [7.214, 10.378, 9.947], [1.905, 10.245, 11.835], [0.166, 2.249, 5.947], [3.303, 5.57, 6.389], [0.284, 5.262, 12.268], [5.41, 5.811, 7.779], [2.508, 6.942, 6.806], [3.014, 9.262, 12.498], [4.591, 9.567, 12.431], [7.683, 8.916, 9.429], [2.224, 7.022, 8.399], [3.272, 8.268, 6.314], [9.987, 6.098, 8.044], [8.67, 9.215, 6.604], [1.891, 0.118, 5.773], [8.145, 8.103, 10.771], [4.352, 3.371, 7.65], [6.822, 1.606, 12.102], [10.084, 5.055, 5.642], [0.534, 0.724, 6.476], [9.666, 4.295, 10.141], [1.067, 7.062, 6.095], [2.631, 1.152, 12.126], [4.767, 5.562, 12.765], [8.748, 9.251, 8.226], [8.274, 3.358, 5.233], [9.363, 3.619, 7.672], [5.638, 2.512, 8.239], [3.978, 3.336, 11.395], [6.268, 0.895, 10.784], [2.794, 4.822, 14.874], [0.581, 4.366, 10.938], [4.597, 10.316, 5.674], [0.81, 0.624, 8.106], [6.348, 6.304, 8.979], [2.737, 2.408, 11.111], [0.605, 6.867, 12.314], [2.168, 0.381, 8.996], [7.698, 5.417, 8.974], [7.645, 8.526, 13.455], [1.675, 5.053, 9.953], [9.53, 9.71, 13.68], [9.748, 7.646, 12.758], [7.316, 9.246, 18.79], [2.158, 0.69, 22.009], [2.227, 9.368, 17.934], [6.528, 3.816, 13.923], [3.907, 7.089, 22.441], [3.907, 9.896, 22.381], [7.406, 9.898, 22.389], [7.409, 1.839, 22.44], [3.907, 4.646, 22.386], [7.393, 3.22, 18.848], [9.086, 5.277, 17.381], [3.938, 8.402, 18.718], [9.147, 4.693, 20.433], [2.37, 3.315, 16.9], [9.156, 7.414, 20.625], [9.156, 0.692, 22.011], [5.656, 9.941, 20.428], [5.878, 1.187, 17.228], [1.735, 6.375, 17.366], [5.46, 9.949, 18.172], [0.386, 8.62, 18.7], [2.158, 5.941, 22.014], [0.187, 9.824, 15.132], [9.027, 8.396, 16.884], [9.146, 9.942, 20.427], [5.832, 9.032, 16.46], [7.405, 4.649, 22.395], [5.656, 4.693, 20.432], [5.658, 0.691, 22.013], [5.008, 4.908, 16.945], [5.821, 3.134, 17.682], [1.166, 0.609, 17.391], [3.907, 1.837, 22.439], [0.408, 3.277, 20.913], [10.574, 1.287, 15.673], [9.123, 3.258, 17.758], [2.155, 4.688, 20.431], [0.41, 2.996, 18.789], [3.909, 8.527, 20.91], [2.158, 2.162, 20.622], [5.657, 7.414, 20.628], [2.155, 9.937, 20.426], [5.877, 8.114, 14.798], [10.218, 6.857, 17.256], [0.405, 9.896, 22.379], [0.408, 7.089, 22.439], [3.548, 0.431, 18.244], [9.11, 1.1, 17.344], [0.408, 8.526, 20.909], [7.287, 3.325, 16.308], [7.407, 3.282, 20.916], [9.123, 9.804, 18.22], [7.409, 7.09, 22.442], [3.908, 3.278, 20.913], [10.533, 6.511, 15.358], [5.028, 5.014, 14.86], [0.409, 1.838, 22.438], [9.156, 5.943, 22.016], [5.66, 2.164, 20.627], [2.352, 8.621, 16.184], [2.141, 6.849, 15.25], [5.658, 5.942, 22.017], [9.157, 2.166, 20.625], [0.406, 4.647, 22.384], [1.691, 2.137, 14.751], [2.238, 2.072, 18.37], [3.969, 3.226, 18.844], [2.157, 7.411, 20.624], [4.356, 2.908, 15.14], [7.407, 8.531, 20.913], [8.834, 0.946, 14.349], [5.268, 9.994, 13.831], [9.887, 3.186, 15.889], [6.679, 6.297, 15.101], [4.961, -0.002, 11.148], [6.238, 3.96, 11.702], [6.497, 1.577, 14.702], [3.534, 5.724, 18.509], [8.572, 4.942, 14.88], [1.76, 7.175, 13.332]]}, "notes_on_the_results": {"known_limit": "Where our DFT code holds a lanthanide's 4f shell in the core, it uses pslibrary's PAW files with an added f projector. That projector was set by agreement with VASP, so a repeat in VASP isn't wholly independent. "}, "run_times": ["melt and quench of 2 cells with the learned potential PET-MAD, 64 runs (154 atoms): 2,975 to 7,373 s each on 4 vCPUs (AMD EPYC, Intel Xeon).", "r²SCAN relaxation in our DFT code, 128 runs (154 atoms): 126 to 710 s each on 16 vCPUs (AMD EPYC, Intel Xeon).", "HSE06 single point in our DFT code, 4 runs (154 atoms): 412 to 942 s each on 16 vCPUs (AMD EPYC, Intel Xeon)."]}